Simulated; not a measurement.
{"formula": "Bi2WO6", "space_group": "Pca2_1", "property": "the gap and the moments in a hybrid functional", "method": {"name": "a hybrid functional, starting from the crystal as relaxed in r²SCAN", "program": "dft", "settings": {"hybrid": "B3LYP"}, "run_in": "B3LYP", "as_run": ["The DFT code calculated the crystal as relaxed in r²SCAN, with no atom moved, in B3LYP, which has 20% exact exchange at every range, with parameters fitted to molecules."], "in_general": "Bands and any moments are made self-consistent in the hybrid from the ground state's magnetic order, with atoms held and without spin–orbit coupling. The less a crystal screens, the more exact exchange it needs. In our tests against 125 nonmagnetic solids' measured gaps, HSE06 was mostly nearer where PBE0 gave under 5 eV, which averaged 0.5 too wide. PBE0 was nearer above. Beyond 6.5 eV both fell short. The DFT code gives the levels and the moments, and our own scripts find the band edges among them.", "caveats": ["Spin–orbit coupling, which is left out, may narrow this gap. In our tests on 266 insulators with bismuth, pooled over methods from PBE and r²SCAN to hybrids and G₀W₀, it took 0.45 eV off the gap in the median, and up to 1.7."]}, "notes": ["The DFT code calculated the crystal as relaxed in r²SCAN, with no atom moved, in B3LYP, which has 20% exact exchange at every range, with parameters fitted to molecules."], "structure": {"cell": {"a": 5.48, "b": 16.569, "c": 5.5}, "sites": [["Bi", "4a", 0.0228, 0.0768, 0], ["Bi", "4a", 0.0242, 0.5768, 0.4917], ["W", "4a", -0.0042, 0.7503, 0.0297], ["O", "4a", 0.0701, 0.1422, 0.6092], ["O", "4a", 0.0755, 0.643, 0.0977], ["O", "4a", 0.2149, 0.7694, 0.7952], ["O", "4a", 0.2283, 0.2688, 0.8498], ["O", "4a", 0.2356, 1.0003, 0.2863], ["O", "4a", 0.2352, 0.5005, 0.7766]], "relaxed_in": "r²SCAN", "starting_structure": "a measured one from the Crystallography Open Database"}, "values": {"band_gap_by_B3LYP_in_eV": 3.74}, "notes_on_the_results": {"notes": ["Band gap (B3LYP): 3.74 eV, direct, at Γ. Spin–orbit coupling, which is left out, may narrow this gap. In our tests on 266 insulators with bismuth, pooled over methods from PBE and r²SCAN to hybrids and G₀W₀, it took 0.45 eV off the gap in the median, and up to 1.7. r²SCAN's own gap is 2.57 eV, and direct."]}, "run_times": {"this_calculation": ["B3LYP single point with band energies (36 atoms, 18 k-points, bands at 7 k-points): 2.2 min on 16 vCPUs (AMD EPYC)."]}}